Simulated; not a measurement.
{"property": "adsorption energy", "adsorbate": "acetone", "adsorbate_name": "acetone", "adsorbate_formula": "C3H6O", "surface": "bare α-Al₂O₃(0001)", "series": ["Adsorption of acetone on bare oxides, changing the oxide", "Adsorption of acetone on α-Al₂O₃(0001), changing how the surface is ended"], "definition": "The energy of the slab with one adsorbate, less those of the relaxed clean slab and the free adsorbate, so that a negative one means binding. It has no zero-point, thermal or spin–orbit term.", "method": "Plane-wave PAW DFT, with a dipole correction and Gaussian smearing of 0.01 eV, extrapolated to none. r²SCAN+rVV10 relaxed the slabs at a cutoff of 570 eV with the Γ point. rev-vdW-DF2, RPBE-D3, HSE06-D3 and ωB97M-V are self-consistent single points on those structures, at 510 eV (570 for ωB97M-V). D3 is the dftd3 library's, with zero damping for RPBE and Becke–Johnson damping for HSE06. The free adsorbate is in a box, at Γ, relaxed from a conformer that the learned potential OrbMol chose. The DFT code's cutoffs are the middle of a smooth edge, and its single points have its search for lower electronic states. The slab's runs have no spin, and that with the adsorbate was tested for a magnetic state.", "slab": "The slab was cut from the bulk crystal, with 4 Al–O₃–Al layers, of which the lowest is held. Its back is bare and relaxed. Its cell has 56 Al and 84 O, and one adsorbate on one side, which is 0.73 per nm².", "search": "The learned potential PET-MAD with D3 and another learned potential proposed poses from 240 starts and 48 further moves. DFT took a few steps in 10 trials, and went on to relax 4. The search was for the whole molecule, and didn't look for its reactions, whose products may lie much lower. Starts were put in contact, so a barrier may lie between the gas and a structure here.", "known_errors": "Against 25 measured energies of small molecules on bare MgO, TiO₂ and ZnO, r²SCAN+rVV10 passed our check. It missed them by 0.12 eV on average (20% of their mean), always binding too strongly, and changes between like cases by 0.08 eV (23%). The other methods' errors in the energies were 9% in rev-vdW-DF2, 17% in RPBE-D3, 24% in HSE06-D3 and 19% in ωB97M-V. In 76 adsorptions of molecules on silicon and, less often, its oxide and nitride, mostly weak ones, the mean differences from our values corrected to CCSD(T) were 8% (0.05 eV) for r²SCAN+rVV10, 10% for rev-vdW-DF2, 12% for ωB97M-V, 15% for RPBE-D3 and 17% for HSE06-D3. In 70 random cases, two searches that were at least as thorough as this one differed by over 0.05 eV in five (by up to 1.2 eV, or about 50%), and in a sixth only one of them found a minimum with the molecule whole. So a lower structure is missed in a few per cent or more. In 25 cases, 1.3 to 2 times the area moved the energy by 0.02 eV on average (1%), and 0.19 at most. In 27 cases on nine crystalline faces, a slab half as thick again moved it by 0.01 eV on average (1%) and 0.08 at most, but on rutile TiO₂(110) the thickness moved it by up to 0.3 eV (12%).", "adsorption_energy_eV": {"r²SCAN+rVV10": -1.75, "rev-vdW-DF2": -1.56, "RPBE-D3": -1.48, "HSE06-D3": -1.77, "ωB97M-V": -1.72}, "agreement": "The 5 functionals agree on the sign. They span 0.29 eV, or 17% of r²SCAN+rVV10's value.", "log10_of_the_desorption_rate_per_s": {"about": "Only an estimate, which takes the binding energy for the barrier. Its prefactor of 1e16 per second is assumed, and could be off by two or three powers of ten. Each 0.1 eV of error in the energy is about another, and r²SCAN+rVV10 mostly binds too strongly, so the true rate is probably higher, and may lie outside the range. A reaction may come first.", "150 °C": {"r²SCAN+rVV10": -5, "range_over_the_functionals": [-5, -2]}, "300 °C": {"r²SCAN+rVV10": 1, "range_over_the_functionals": [0, 3]}}, "in_r²SCAN+rVV10": {"geometry": {"about": "A bond here is a distance within 0.4 Å of the sum of two covalent radii, or 0.3 Å with H.", "binding": "Its O is bonded to 1 Al of the surface.", "bonds_to_the_surface": {"adsorbate O (which had bonds to 1 C) to surface Al (which had bonds to 3 O)": {"ang": [1.87], "bond_index_ICOBI": [0.42]}}, "height_of_its_lowest_O_over_the_outermost_Al_and_O_ang": 2.31, "its_most_changed_bonds_free_and_adsorbed_ang": {"C–O": [[1.21, 1.239]], "C–C": [[1.509, 1.48], [1.509, 1.487]]}, "largest_move_in_the_slab_but_for_H_ang": {"Al": 0.33}, "shortest_distance_to_its_periodic_images_ang": 9.51}, "parts_of_the_energy_eV": {"straining_the_slab": 0.42, "straining_the_adsorbate": 0.11, "joining_the_two_in_those_shapes": -2.28}, "rVV10's_term_within_the_whole_eV": -0.24, "bader_charges_e": {"net_on_the_adsorbate's_atoms": 0.01, "at_its_closest_bonds_before_and_after": {"adsorbate O (which had bonds to 1 C)": [-1.19, -1.31], "surface Al (which had bonds to 3 O)": [2.55, 2.58]}}, "dipole_of_the_free_adsorbate_debye": 3.07, "shift_of_the_vacuum_level_on_adsorption_eV": -1.0, "structure": {"about": "In Å, from the slab's nearest atom, with z along the outward normal.", "cell_ang": [[12.576, 0.0, 0.0], [-6.288, 10.891, 0.0], [0.0, 0.0, 28.0]], "adsorbate": ["C -0.65 -0.19 4.13", "C -0.86 -0.50 2.69", "C -1.99 -1.38 2.30", "O -0.08 0.00 1.87", "H -1.55 0.30 4.51", "H -0.56 -1.13 4.69", "H 0.22 0.44 4.28", "H -1.59 -2.27 1.79", "H -2.60 -0.89 1.54", "H -2.58 -1.67 3.17"], "nearest_atoms_of_the_slab": ["Al 0.00 0.00 0.00", "O -3.86 -1.45 -0.47", "O -1.27 -1.04 -0.52", "O -2.01 -3.69 -0.47", "O -2.91 0.96 -0.45", "O -0.27 1.62 -0.49", "O 1.54 -0.58 -0.49", "Al -2.67 -0.51 -1.62", "Al -3.60 -3.12 -0.56", "Al -0.89 -2.57 -1.34", "O 0.61 -3.00 -0.45", "Al -4.49 1.56 -0.42"]}}, "orbital_levels_from_the_vacuum_eV": {"about": "A thin slab's edges differ from a thick crystal's, and may be those of either face. An empty level within 1.2 eV of the vacuum is left out.", "r²SCAN+rVV10": {"clean_slab_over_the_whole_zone": {"highest_filled": -6.63, "lowest_empty": -1.29}, "free_adsorbate": {"highest_filled": -5.9, "lowest_empty": -1.28}, "with_the_adsorbate_on_the_mesh": {"highest_filled": -5.55, "lowest_empty": -2.42, "shares_of_those_on_the_adsorbate": [0.01, 0.97]}}, "HSE06": {"clean_slab_over_the_whole_zone": {"highest_filled": -7.37}, "free_adsorbate": {"highest_filled": -6.85}, "with_the_adsorbate_on_the_mesh": {"highest_filled": -6.31, "lowest_empty": -1.95, "shares_of_those_on_the_adsorbate": [0.0, 0.97]}}}, "runs_below": "They are those on the slab with its adsorbate, and any that ran out of memory. The references' had like inputs, and are left out with their warnings. The first steps were stopped after six on purpose, which the DFT code can call a failure.", "run_times": ["relaxations with a learned potential, and not DFT (150 atoms): 37 s on one shared H100.", "search for poses with the learned potential PET-MAD-S 1.6.0 and D3 (150 atoms): 1,897 s on 16 vCPUs (AMD EPYC).", "r²SCAN+rVV10 first steps from several poses in the DFT code, 3 runs (150 atoms): 138 to 374 s each on 8 vCPUs (AMD EPYC).", "r²SCAN+rVV10 relaxation, 4 runs (150 atoms): 27 to 218 s each on 8 vCPUs (AMD EPYC).", "r²SCAN+rVV10 single point, 2 runs (150 atoms): 156 to 265 s each on 8 vCPUs (AMD EPYC).", "rev-vdW-DF2 and RPBE single points (150 atoms): 49 s on 8 vCPUs (AMD EPYC).", "HSE06 single point (150 atoms): 19 s on one H200.", "ωB97M-V single point (150 atoms): 20 s on one H200."]}